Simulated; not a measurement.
{"formula": "TlSr2MnCl8", "space_group": "P2/m", "property": "refractive index and optical absorption", "method": {"name": "r²SCAN+U+rVV10 by independent particles, moved to HSE06's gap, without excitons, local fields, phonons or spin–orbit coupling", "program": "dft", "known_error": "We have no test on magnets, and in our tests on 54 other crystals with direct gaps over 1.2 eV, it missed the refractive index measured below the gap by 3% on average."}, "notes": ["HSE06 can hold up moments and open a false gap in a compound that is really a metal, as many with one d electron or a mixed valence are.", "The onsets share the error of HSE06's gap. In our tests on 44 magnetic insulators of 3d metals, HSE06 missed the measured gap, mostly an edge of absorption, by 0.7 eV on average, and was usually too wide.", "The remaining notes are on the crystal's structure and ground state.", "In our tests on five chlorides and bromides, the gap in r²SCAN with a U was up to 1.5 eV too narrow.", "r²SCAN+U+rVV10 can choose the wrong magnetic order, or give one to a crystal that really has none."], "caution": "Some of these results are doubtful; see the notes after them.", "values": {"refractive_index_at_long_wavelengths": 1.84, "electronic_permittivity": 3.37, "refractive_index_at_589_nm": 1.93, "refractive_index_at_589_nm_by_polarisation": {"at 31° from c": 1.76, "along b": 1.93, "at 33° from a": 2.07}, "birefringence_at_long_wavelengths": 0.108, "birefringence_at_589_nm": 0.312, "abbe_number": null, "onset_of_direct_absorption_at_1_per_μm_eV": 1.07, "onset_above_band_gap_eV": 0.06, "onset_of_direct_absorption_at_10_per_μm_eV": 4.46, "direct_absorption_at_589_nm_per_μm": 0.58, "efficiency_of_an_ideal_solar_cell_0.5_μm_thick_by_direct_absorption_percent": 16.1}, "structure": {"cell": {"a": 6.18, "b": 8.727, "c": 6.616, "beta": 91.84}, "sites": [["Tl", "1a", 0, 0, 0], ["Sr", "2l", 0.5, 0.2615, 0.5], ["Mn", "1b", 0, 0.5, 0], ["Cl", "2m", 0.2641, 0, 0.6277], ["Cl", "2n", 0.2368, 0.5, 0.6699], ["Cl", "4o", 0.2266, 0.3118, 0.132]], "relaxed_in": "r²SCAN+U+rVV10 (U = 1.7 eV on Mn)", "starting_structure": "a calculated one from the Alexandria database"}, "ground_state": {"method": "r²SCAN+U+rVV10", "program": "dft", "energy_above_hull_meV_per_atom": 141, "magnetic_order": "antiferromagnetic"}, "notes_on_the_results": {"notes": ["Every transition is moved up by 0.86 eV, which makes the least direct gap 1.02 eV, as in HSE06. That is also its band gap, to within 0.02 eV.", "The transition across r²SCAN+U+rVV10's least direct gap is forbidden or nearly so: its Kane energy 2|p|²/m is under 0.01 eV. No transition at that point up to 3.0 eV higher has a mean Kane energy of 1 eV.", "Some polarisation reaches 1 per μm at 1.04 eV, and each has done so by 2.11 eV. But they don't all reach it at once until 2.66 eV.", "Up to 8 eV, the mean ε₂, smoothed by 0.1 eV, has 5 peaks, of which the lowest in energy and the most prominent are 0.42 at 1.2 eV, 3.0 at 4.6 eV, 1.5 at 5.9 eV and 3.4 at 7.4 eV.", "Light of 589 nm lies above the direct gap, so the index there is the real part of a complex one, which we haven't tested and which can change fast with the wavelength. The mean index rises by 0.0032 from 656 to 486 nm, for an Abbe number of 287.0, which doesn't count, since the crystal absorbs at or near those wavelengths.", "Sunlight (AM1.5G) offers 47.6 mA/cm² above the band gap of 1.01 eV, of which a film 500 nm thick on a mirror, with no reflection at its front, absorbs 24.8. With only the radiative loss of a perfect absorber with that gap, a film's efficiency would be 16.1%. That is as uncertain as the absorption near the edge.", "The shift exceeds the gap that it corrects, so the strength of the absorption near the edge is uncertain. Where that absorption is strong, the index is uncertain too, even at long wavelengths. In a magnet one shift for all transitions is crude, and those within an ion's own shell, which colour many such crystals, are missing. If p, d or f levels of Tl form a band edge, spin–orbit coupling mixes them, which can brighten a weak or forbidden transition, though not one that parity forbids, and can shrink the spread between polarisations."]}, "run_times": {"this_property": ["HSE06 single point with band energies (24 atoms, 12 k-points, bands at 3 k-points, spin-polarised): 74 s on 32 vCPUs (Intel Xeon).", "r²SCAN+U+rVV10 single point with independent-particle optics (24 atoms, 120 k-points, 60-point k-mesh for the optics, 259 bands, k·p interpolation between the k-points, spin-polarised): 3.3 min on 16 vCPUs (Intel Xeon).", "r²SCAN+U+rVV10 single point with independent-particle optics (24 atoms, 120 k-points, 1 k-point for the optics, 61 empty bands, spin-polarised): 2.6 min on 16 vCPUs (Intel Xeon).", "Together these used 2.3 vCPU-hours."]}}